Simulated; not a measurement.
{"title": "The residual resistivity of NbSi2 (C40) with Nb on sites of Si, 12.2 for each 100 of all its sites, which is 18% of its Si sites", "composition, at.%": {"Nb": 45.5, "Si": 54.5}, "the perfect crystal": "NbSi2 (C40), P6_222 (180)", "series": ["The residual resistivity of NbSi2 (C40) with Nb on sites of Si", "The residual resistivity of NbSi2 (C40) with defects, about 12 for each 100 of all the crystal's sites", "The residual resistivity of silicides with the other element on sites of Si, about 12 for each 100 of all the crystal's sites"], "method": "The Kubo–Greenwood formula, summed by our own script on the levels and velocities of plane-wave PAW DFT in VASP 6.6.1, in r²SCAN, PBEsol and LDA, all on structures that PBEsol relaxed at 400 eV on 2×2×2 k-points. Each method has one self-consistent run on each cell, on 8 other inequivalent k-points, at 400 eV, with a Gaussian smearing of 0.1 eV and the PBE PAW datasets Si and Nb_pv. The runs have no spin, and no moments were tried. A periodic cell conducts perfectly by itself, so each one's conductivity, as a mean over directions, was summed with an added scattering rate η of 0.1 to 0.5 eV (a Lorentzian's half width), and fitted to 1/(ρ + aη) + cη. The result is the cells' mean ρ, and the extrapolation is our own. The atoms are at rest, so it leaves out phonons, as well as grain boundaries, surfaces, spin–orbit coupling and localisation beyond the cell.", "structures found by": "Three supercells of different shapes each had 63 Nb and 126 Si sites. In each, 23 random Si atoms were replaced by Nb. Each cell was shaken and relaxed on the learned potential PET-MAD, and PBEsol then relaxed its atoms and its cell. The disorder is frozen in, and wasn't annealed. We didn't calculate whether the crystal would hold so much, or would hold it in this form, so a real film may instead have other defects, clusters or a second phase.", "our tests": "We compared about 680 of our results with about 3 defects for each 100 sites, in PBEsol, with the dilute limit by another method and program, which they needn't match exactly. In hosts with ample carriers, about 530 defects with no spin gave a median of 0.99 times that limit, with four fifths between 0.78 and 1.22 times, and all between 0.3 and 2.5. Another 70 weak scatterers, whose limit is under 5 µΩ·cm, gave 0.8 to 2.3 times, and 34 that were run with spin 0.2 to 1.9. In semimetals and other hosts with few carriers, 46 gave 0.1 to 3.3 times. That leaves out the cases that we call unresolved and ten whose guests lay in another place, and no larger amount was compared. The functionals share these errors, so their spread is no bound on them.", "lab check": "This method narrowly passed its lab check on crystals. r²SCAN (or PBEsol, for three with moments) was off by a factor of 1.32 on average, where our limit for passing is 1.35, against the measured residual resistivities of 21 crystals with 2 to 26% of vacancies or solutes. It gave 0.6 to 1.3 times the measured value, but 3.5 times for one nitride whose perfect crystal is unstable. It put in the right order all ten pairs that differ only in amount, and whose measured values differ by over 20%. None had interstitials or exchanged atoms, and none was of NiAl, TiN, Ru, Mo, Rh or Ir.", "results": {"r²SCAN": {"the residual resistivity, in µΩ·cm": 200, "the same from each cell alone, µΩ·cm": [210, 198, 193], "the same from η of 0.2 to 0.6 eV, µΩ·cm": 201, "the same for the perfect crystal, which should give zero, µΩ·cm": 6.4, "states at the Fermi level, per eV and atom": 0.43, "the perfect crystal's states there": 0.37}, "PBEsol": {"the residual resistivity, in µΩ·cm": 193, "the same from each cell alone, µΩ·cm": [201, 192, 184], "the same from η of 0.2 to 0.6 eV, µΩ·cm": 193, "the same for the perfect crystal, which should give zero, µΩ·cm": 7.4, "states at the Fermi level, per eV and atom": 0.47, "the perfect crystal's states there": 0.4}, "LDA": {"the residual resistivity, in µΩ·cm": 192, "the same from each cell alone, µΩ·cm": [200, 191, 183], "the same from η of 0.2 to 0.6 eV, µΩ·cm": 191, "the same for the perfect crystal, which should give zero, µΩ·cm": 7.4, "states at the Fermi level, per eV and atom": 0.48, "the perfect crystal's states there": 0.4}}, "the methods' range, as % of their mean": 4, "the resistivity over the number of defects for each 100 of all the sites, µΩ·cm": {"r²SCAN": 16, "PBEsol": 16, "LDA": 16}, "each element's rough share of the states at the Fermi level within the atoms' spheres, in r²SCAN, %": {"Nb": 89, "Si": 11}, "the relaxed cells, in PBEsol": {"density, g/cm³": 6.25, "the perfect crystal's density, g/cm³": 5.71, "swelling over the perfect crystal with as many sites, % by volume (unsure by 0.5 points or more)": 6.0, "the largest principal strain of any cell against the perfect crystal, at equal volumes, % (unsure by up to 2 points)": 2.1, "rms move of the atoms from their sites, Å": 0.2, "shortest and typical distance from an atom of the first element to the nearest of the second, Å": {"Nb–Nb": [2.61, 2.76], "Nb–Si": [2.48, 2.62], "Si–Si": [2.45, 2.59]}}, "the first cell": {"vectors, Å": [[-12.098, 4.258, 0.036], [2.43, 4.175, -13.611], [-7.161, -12.548, -6.789]], "atoms, Å": [["Si", -13.32, -0.59, -14.63], ["Si", -13.34, -4.97, -5.55], ["Si", -7.13, -5.6, -10.1], ["Si", -10.9, -4.82, -7.88], ["Si", -8.15, -4.79, -12.34], ["Si", -9.87, -7.12, -10.46], ["Si", -6.1, -7.56, -7.81], ["Si", -4.81, -1.37, -17.01], ["Si", -8.42, -0.68, -14.59], ["Si", -8.38, -4.82, -5.62], ["Si", -7.22, -2.82, -16.99], ["Si", -3.56, -3.41, -14.67], ["Si", -8.47, -7.64, -5.62], ["Si", -9.64, -1.33, -10.03], ["Si", -10.74, -0.45, -12.26], ["Si", -12.07, -2.7, -9.99], ["Si", -8.3, -3.47, -7.83], ["Si", -10.8, -3.26, -12.17], ["Si", -9.65, -1.41, -3.4], ["Si", -10.93, 3.59, -14.77], ["Si", -10.74, -0.64, -5.61], ["Si", -12.05, -2.84, -3.32], ["Si", -5.96, 0.68, -14.69], ["Si", -10.92, -3.55, -5.55], ["Si", -14.62, -1.32, -10.14], ["Si", -6.04, -4.84, -7.89], ["Si", -3.48, -4.74, -12.39], ["Si", -13.21, -3.53, -7.79], ["Si", -15.54, -3.27, -12.46], ["Si", -14.51, -1.29, -3.35], ["Si", -3.5, -4.89, -5.7], ["Si", -2.42, -2.81, -16.98], ["Si", -10.8, 0.76, -14.74], ["Si", -15.8, -3.45, -5.63], ["Si", -8.43, -0.62, -7.85], ["Si", -5.98, -0.68, -12.49], ["Si", -7.08, -2.77, -10.11], ["Si", -3.52, -3.55, -7.9], ["Si", -6.03, -3.4, -12.4], ["Si", -4.75, -1.47, -3.4], ["Si", -6.12, 3.49, -14.71], ["Si", -5.89, -0.68, -5.59], ["Si", -7.2, -2.93, -3.36], ["Si", -1.17, 0.69, -14.75], ["Si", -6.07, -3.51, -5.65], ["Si", -7.33, 2.88, -10.26], ["Si", -10.79, 3.47, -7.95], ["Si", -8.43, 3.54, -12.53], ["Si", -6.01, 0.7, -7.85], ["Si", -8.4, 0.77, -12.52], ["Si", -7.23, 2.46, -3.37], ["Si", -9.67, 1.12, -3.31], ["Si", -6.06, 0.63, -1.07], ["Si", -12.03, 2.86, -10.22], ["Si", -3.45, -0.77, -7.85], ["Si", -1.17, -0.69, -12.51], ["Si", -2.44, -2.79, -10.08], ["Si", -10.79, 0.66, -7.87], ["Si", -13.34, 0.81, -12.39], ["Si", -12.06, 2.59, -3.48], ["Si", -0.96, -0.74, -5.67], ["Si", -2.37, -2.94, -3.43], ["Si", -8.45, 4.91, -14.8], ["Si", -13.3, 0.66, -5.61], ["Si", -2.39, 2.86, -10.2], ["Si", -3.51, 3.48, -12.49], ["Si", -5.07, 1.8, -10.1], ["Si", -1.03, 0.58, -7.93], ["Si", -3.61, 0.64, -12.33], ["Si", -13.36, -9.11, -7.86], ["Si", -4.7, 1.12, -3.18], ["Si", -1.38, 0.79, -1.08], ["Si", -3.38, 0.73, -5.67], ["Si", -12.01, -5.4, -17.23], ["Si", -15.85, -4.63, -14.93], ["Si", -13.3, -4.77, -19.41], ["Si", -7.29, 5.57, -10.31], ["Si", -10.96, -7.47, -14.84], ["Si", -6.14, 4.85, -12.52], ["Si", -15.8, -4.82, -8.03], ["Si", -13.1, -4.68, -12.53], ["Si", -14.36, -6.84, -10.4], ["Si", -10.89, -7.65, -7.94], ["Si", -8.46, -9.07, -14.71], ["Si", 1.12, 3.55, -12.6], ["Si", 0.09, 1.32, -10.13], ["Si", -8.41, 4.99, -8.0], ["Si", -10.89, 4.95, -12.47], ["Si", -8.63, -8.94, -7.82], ["Si", -5.82, -8.91, -12.36], ["Si", -7.31, -11.15, -10.04], ["Si", -10.65, 4.84, -5.74], ["Si", -14.47, -1.32, -16.93], ["Si", -6.15, -4.73, -14.73], ["Si", -5.98, -8.94, -5.55], ["Si", -4.82, -7.04, -17.01], ["Si", -15.74, -3.47, -19.31], ["Si", -7.16, -5.5, -16.97], ["Si", -11.1, -4.49, -15.02], ["Si", -8.33, -4.8, -19.26], ["Si", -9.58, -7.04, -17.02], ["Si", -6.03, -7.63, -14.72], ["Si", -1.23, 4.89, -12.37], ["Nb", -15.87, -6.15, -5.69], ["Nb", -10.9, -1.84, -14.38], ["Nb", -9.5, -4.29, -17.06], ["Nb", -9.64, -1.47, -16.88], ["Nb", -12.07, -2.68, -16.9], ["Nb", -8.64, -3.41, -14.65], ["Nb", -13.33, -7.67, -5.63], ["Nb", -10.5, -5.79, -12.78], ["Nb", -8.48, -6.22, -7.89], ["Nb", -7.36, -8.43, -9.97], ["Nb", -8.12, -7.54, -12.41], ["Nb", -10.81, -6.25, -5.68], ["Nb", -6.03, -2.06, -14.72], ["Nb", -4.79, -4.18, -16.97], ["Nb", -13.15, -1.87, -12.26], ["Nb", -10.74, -2.12, -7.78], ["Nb", -9.52, -4.1, -10.03], ["Nb", -13.19, -0.81, -7.86], ["Nb", -13.3, -2.17, -5.48], ["Nb", -8.43, 2.1, -14.74], ["Nb", -7.19, 0.0, -16.94], ["Nb", -5.81, -6.12, -12.51], ["Nb", -3.64, -6.32, -7.87], ["Nb", -14.35, -4.13, -10.21], ["Nb", -4.81, -7.48, -10.16], ["Nb", -6.01, -6.22, -5.62], ["Nb", -13.23, 2.14, -14.71], ["Nb", -12.13, 0.17, -16.96], ["Nb", -3.53, -0.72, -14.71], ["Nb", -8.4, -2.0, -12.26], ["Nb", -5.93, -2.08, -7.83], ["Nb", -4.79, -4.14, -10.15], ["Nb", -4.78, -0.72, -10.1], ["Nb", -8.4, -2.09, -5.61], ["Nb", -3.61, 2.05, -14.7], ["Nb", -4.77, -4.2, -3.5], ["Nb", -10.87, 2.23, -12.6], ["Nb", -8.41, 2.13, -7.93], ["Nb", -7.33, 0.09, -10.21], ["Nb", -9.71, 1.43, -10.26], ["Nb", -10.76, 2.11, -5.64], ["Nb", -8.48, 1.98, -1.11], ["Nb", -7.15, -0.17, -3.26], ["Nb", -11.09, 3.87, -1.45], ["Nb", -7.82, 3.84, -5.6], ["Nb", -8.21, 0.88, -5.55], ["Nb", -3.59, -2.08, -12.34], ["Nb", -13.18, 2.11, -7.83], ["Nb", -12.12, 0.06, -10.16], ["Nb", -3.52, -2.12, -5.64], ["Nb", -13.33, 2.09, -1.17], ["Nb", -12.07, -0.1, -3.4], ["Nb", -3.62, -0.72, -1.03], ["Nb", -6.01, 2.11, -12.47], ["Nb", -3.53, 1.9, -8.1], ["Nb", -2.16, -0.01, -10.17], ["Nb", -5.99, 3.58, -7.95], ["Nb", -5.62, 2.03, -5.48], ["Nb", -10.89, -10.42, -7.74], ["Nb", -2.23, -0.19, -3.46], ["Nb", -9.72, -9.85, -10.3], ["Nb", -10.46, -8.92, -12.72], ["Nb", -8.43, 6.34, -12.65], ["Nb", -13.27, -6.01, -14.91], ["Nb", -4.83, 4.32, -10.37], ["Nb", -15.56, -5.94, -12.69], ["Nb", -13.26, -6.2, -7.96], ["Nb", -12.23, -8.5, -10.05], ["Nb", -11.92, -5.48, -10.36], ["Nb", -12.69, -7.32, -12.52], ["Nb", -1.22, 2.0, -12.34], ["Nb", 1.24, 2.17, -7.87], ["Nb", -9.66, 4.21, -10.24], ["Nb", -9.72, 6.94, -10.37], ["Nb", -0.87, 1.98, -5.73], ["Nb", -6.2, -10.23, -7.76], ["Nb", -9.52, 3.71, -3.62], ["Nb", -16.97, -6.08, -10.25], ["Nb", -15.62, -7.59, -8.14], ["Nb", -6.0, -6.21, -19.23], ["Nb", -3.76, -6.07, -14.72], ["Nb", -14.5, -4.14, -17.14], ["Nb", -13.61, -3.29, -14.58], ["Nb", -10.78, -6.35, -19.3], ["Nb", -8.48, -6.26, -14.79], ["Nb", -7.2, -8.36, -16.97]]}, "run_times": ["relaxations with the learned potential PET-MAD, and not DFT, 4 runs (189 atoms): 27 to 62 s each on 4 vCPUs (Intel Xeon).", "PBEsol relaxation, in VASP, 6 runs (189 atoms): 319 to 5,490 s each on 32 vCPUs (AMD EPYC).", "r²SCAN single point with optical matrix elements, in VASP, 6 runs (189 atoms): 1,211 to 3,957 s each on 32 vCPUs (AMD EPYC, Intel Xeon).", "PBEsol single point with optical matrix elements, in VASP, 6 runs (189 atoms): 1,064 to 3,438 s each on 32 vCPUs (AMD EPYC, Intel Xeon).", "LDA single point with optical matrix elements, in VASP, 6 runs (189 atoms): 868 to 2,490 s each on 32 vCPUs (AMD EPYC, Intel Xeon)."]}